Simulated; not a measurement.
{"fragment": "Al(CH3)2", "formula": "AlC2H6", "covered_by": "CH3*, 6 in the cell, or 6.6 a nm²", "face": "CoAl(110)", "about": "Part of a network of reactions for the thermal atomic layer deposition of CoAl on itself. The slab was cut from the crystal at rev-vdW-DF2's lattice (a = 2.839 Å), and is 6.2 Å thick, with its lowest 50% of atoms held and Al and Co outermost. It's the face that NiAl and RhAl have lowest in rev-vdW-DF2, and its surface energy is 5% above that of CoAl's own lowest, (210), at the middle of the film's range of chemical potentials. In rev-vdW-DF2's tests of this slab with Cl, CO and an adatom, a finer k-mesh than the energies' moved an energy of adsorption by up to 0.02 eV (0.8%), a wider cell (where the site was the same) by 0.006 eV (0.3%), and more held layers by 0.04 eV (1.9%), where the percentages are of those energies' mean size. The clean slab has no moment in rev-vdW-DF2, but r²SCAN+rVV10 has a magnetic state that is 41 meV an atom lower, which isn't used.", "method": "Plane-wave PAW DFT in our DFT code. rev-vdW-DF2 made the structures and vibrations, from starts that learned potentials proposed, and r²SCAN+rVV10, optB88-vdW and RPBE are single points on those structures. optB88-vdW is close kin to rev-vdW-DF2, so their agreement shows little. RPBE has no dispersion, so it binds large fragments too weakly, to the slab and to each other. A star marks what is adsorbed. Energies are electronic, with no zero-point energy unless they say so. PET-MAD ran with D3 dispersion. The slab is Al32Co32, with its lowest 32 atoms held, in a cell of 0.91 nm² by 22.5 Å, with a dipole correction. Its k-mesh is 2×2 shifted for structures and 3×3 shifted for energies, which are extrapolated from a Gaussian smearing of 0.2 eV. Each energy had a search for lower electronic states. rev-vdW-DF2's also tested for a magnet, and the other methods have spin only where it found one. In a bond or a structure the slab's atoms are marked (s) and the layer's (l), and z is from the slab's highest atom under the layer alone. Atoms count as bonded within 1.22 times the sum of their covalent radii plus 0.1 Å, and hollows of different stacking aren't told apart. Wavenumbers are with the slab held still, so by the reduced mass the stretch of a bond to one of its atoms is too low, by up to about half where that atom is much the lighter. The layer is held still too, so the stretch of a heavy atom's bond to one of its light atoms can be several times too low. The layer's copies are spectators, and whatever the equation names is added to them. Every structure has that same count, which stay whole on the slab but are arranged anew, and its energy is taken against the layer alone, as its own search arranged it, which needn't be the lowest way. What is added can squeeze the spectators into the rest of a small cell, which can cost more than on a wide face at this coverage. Only a metal atom that is added, bare or in a complex, may bond to spectators, and not if one of its ligands is their like. Any other bond to one counts as another species, and so as another step. Whether such a layer would form, or last at a process's temperature, isn't tested here.", "the_layer_alone_in_rev-vdW-DF2": {"copies_by_their_bonds": {"C to 1 Al and 1 Co": 2, "C to 1 Co": 2, "C to 1 Al and 2 Co": 2}}, "known_errors": ["Against 9 binding energies of H, O and small molecules on Ru, Rh and Ir, derived from measurements, the mean absolute error was 0.33 eV (29% of the mean size) in rev-vdW-DF2, 0.49 (43%) in r²SCAN+rVV10, 0.33 (29%) in optB88-vdW and 0.29 (25%) in RPBE. In rev-vdW-DF2, all of them were too strong. RPBE's error is mostly that of NH₃ and two alkanes, which it binds too weakly or not at all. In rev-vdW-DF2, 7 differences between them of over 0.2 eV (0.61 on average) were 25% off, and 100% had the right sign. So rev-vdW-DF2 missed our pass mark (0.2 eV and 25%, with differences under 50% off and 85% right in sign). Trends between faces are barely tested. No measured case had a halogen, a precursor or a large ligand, or was on Mo or a compound.", "In all 26 whole reactions that were checked against tabulated enthalpies (of metal halides, carbonyls and RuO₄), all four methods put the way from the gaseous precursor to the film too far uphill, by a mean 1.6 to 1.9 eV a molecule (47% to 57% of the mean size). Their spread doesn't show this error, and how it's shared among the steps is unknown.", "That check is of clean faces. Among spectators only two values were checked, water's binding among O on Ru and CO's barrier to burning among O on Rh (with 0.44 of a layer, against the measured 0.5), and the mean absolute error was 0.18 eV (20% of the mean size) in rev-vdW-DF2, 0.33 (37%) in r²SCAN+rVV10, 0.18 (21%) in optB88-vdW and 0.27 (30%) in RPBE. These are too few for a pass.", "A lower arrangement may exist. A fragment that is no step's reactant has seldom had such a start.", "Of 161 random states and tops on covered faces, a search twice as long from another seed found one lower by over 0.1 eV for 29 (18%), by 1.12 eV at most, and only a higher one for 25. It found one for 1 of the 2 that had none.", "In 14 random cases with no spin in the narrower cells, VASP's r²SCAN+rVV10 gave the saddles' heights over their two ends within 0.008 eV of this program's on average (1.0% of their mean size), and 0.04 eV at worst."], "search": "The learned potential PET-MAD relaxed 72 starts, and then 32 changes to the lowest. Some were set aside, as it bonded to a spectator (21 starts); a spectator rose out of contact with the slab (14 starts). Another learned potential relaxed the lowest again. DFT relaxed 5 of the proposed structures.", "reaction": "Al(solid) + 2 CH4(g) → Al(CH3)2* + H2(g)", "its_energy_eV": {"covered": {"rev-vdW-DF2": 0.58, "r²SCAN+rVV10": 0.63, "optB88-vdW": 0.43, "RPBE": 1.75, "range": "1.32 eV, 156% of their mean size (0.20 eV without RPBE)", "signs": "agree"}, "clean": {"rev-vdW-DF2": -0.07, "r²SCAN+rVV10": -0.03, "optB88-vdW": -0.21, "RPBE": 0.56}}, "rise_from_the_clean_face_eV": {"rev-vdW-DF2": 0.65, "r²SCAN+rVV10": 0.66, "optB88-vdW": 0.64, "RPBE": 1.19, "range": "0.55 eV, 70% of their mean size (0.02 eV without RPBE)", "signs": "agree"}, "in_rev-vdW-DF2": {"bonded": "Al to 2 Al and 2 Co", "bonded_on_the_clean_face": "Al to 2 Al and 2 Co", "bonds_to_the_slab_Å": {"Al1–Co(s)": [2.51, 2.51], "Al1–Al(s)": [2.89, 2.9]}, "own_bonds_Å": {"Al1–C2": 2.0, "C2–H3": 1.1, "C2–H4": 1.1, "C2–H5": 1.1, "Al1–C6": 2.0, "C6–H7": 1.1, "C6–H8": 1.1, "C6–H9": 1.1}, "bader_charge_e": 0.49, "bader_charges_e": {"Al1": 1.97, "C2": -0.69, "H3": -0.01, "H4": -0.03, "H5": -0.01, "C6": -0.69, "H7": -0.03, "H8": -0.01, "H9": -0.01}, "work_function_eV": {"the_layer_alone": 4.19, "with_it": 4.43}, "wavenumbers_cm-1": "76 83 106 119 130 156 163 184 232 551 552 570 619 621 704 1165 1172 1388 1389 1397 1401 2903 2907 2967 2971 2979 2993", "to_the_nearest_spectators_Å": ["H7–H(l) 2.08", "H4–H(l) 2.36", "H4–H(l) 2.50"], "structure_Å": "Al1 0.00 0.00 2.01; C2 -1.32 0.93 3.20; H3 -1.82 0.18 3.84; H4 -2.12 1.52 2.71; H5 -0.78 1.61 3.87; C6 1.30 -0.93 3.22; H7 2.12 -1.49 2.74; H8 0.76 -1.63 3.88; H9 1.78 -0.18 3.89; Al(s) -1.66 1.17 -0.04; Al(s) 1.66 -1.17 -0.05; Co(s) 0.86 1.19 -0.02; Co(s) -0.84 -1.20 -0.02; H(l) 3.80 -2.70 2.57; H(l) -4.06 2.86 2.78; H(l) -2.18 3.84 1.77"}, "doubts": ["Some of these results are doubtful; see the notes after them."], "notes_on_the_results": {"doubts": ["In rev-vdW-DF2 1 of 5 starts of Al(CH3)2* didn't stay as they were. The lowest of those bonded to a spectator, or changed or pushed off one, 0.13 eV above the given state.", "In rev-vdW-DF2 3 of 5 starts of Al(CH3)2* on the clean face didn't stay as they were. The lowest of those became Al(CH3)* + CH3*, 0.47 eV below the given state, which may be short-lived."]}, "run_times": ["a search for a fragment's layers with the learned potential PET-MAD (116 atoms): 4,839 s on 16 vCPUs (AMD EPYC).", "anneals by molecular dynamics, and relaxations with a learned potential, and not DFT (88 atoms): 26 s on one shared H100.", "relaxations with a learned potential, and not DFT, 2 runs (88 to 97 atoms): 2 to 3 s each on one shared H100.", "rev-vdW-DF2 relaxation of a slab in our DFT code, 10 runs (88 to 97 atoms): 49 to 359 s each on 16 vCPUs (AMD EPYC, Intel Xeon).", "rev-vdW-DF2 single point on a slab in our DFT code, with a search for lower electronic states, 4 runs (88 to 97 atoms): 22 to 708 s each on 16 vCPUs (AMD EPYC).", "a search for a fragment's poses with the learned potential PET-MAD (73 atoms): 508 s on 16 vCPUs (AMD EPYC).", "a search for a fragment's poses among spectators with the learned potential PET-MAD (97 atoms): 430 s on 16 vCPUs (AMD EPYC).", "r²SCAN+rVV10 single point on a slab in our DFT code, with a search for lower electronic states, 2 runs (88 to 97 atoms): 98 to 235 s each on 16 vCPUs (AMD EPYC, Intel Xeon).", "optB88-vdW single point on a slab in our DFT code, with a search for lower electronic states, 2 runs (88 to 97 atoms): 35 to 39 s each on 16 vCPUs (AMD EPYC).", "RPBE single point on a slab in our DFT code, with a search for lower electronic states, 2 runs (88 to 97 atoms): 30 to 31 s each on 16 vCPUs (AMD EPYC).", "rev-vdW-DF2 force constants of an adsorbate by finite differences in our DFT code, 2 runs (97 atoms): 334 to 451 s each on 16 vCPUs (AMD EPYC, Intel Xeon)."]}